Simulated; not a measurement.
{"formula": "Na4ThW4O16", "space_group": "I4_1/a", "property": "effective masses", "method": {"name": "r²SCAN without spin–orbit coupling or phonons, as the bare bands' conductivity masses, averaged over each edge's carriers at 300 K", "program": "The DFT code and BoltzTraP2 26.3.1"}, "notes": ["A carrier's mass is the harmonic mean over directions.", "The distance to the next band is the least at one k-point, among the states within 0.1 eV of the edge.", "A density-of-states mass gives the effective density of states at 300 K, and can lie under the conductivity mass where a band isn't parabolic.", "In reality an actinide's 5f bands are much changed by spin–orbit coupling and by correlation, which are left out, so the figures for any edge that is made of them are only a rough guide.", "Coordinates of k are in the reciprocal axes of the conventional cell.", "The remaining notes are on the crystal's structure and ground state.", "In a wide-gap oxide of Ti, V, Nb, Ta, Mo or W, the gap in r²SCAN is typically 0 to 15% below the measured edge of absorption, by our tests."], "caution": "Some of these results are doubtful; see the notes after them.", "values": {"electron_mass_mₑ": 6.1, "electron_masses_by_direction_mₑ": {"in the ab plane": 4.9, "along c": 12}, "electron_density_of_states_mass_mₑ": 4.7, "effective_density_of_conduction_states_at_300_K_per_cm3": 2.6e+20, "conduction_bottom_at": "Γ", "distance_to_the_next_conduction_band_eV": 0.0, "hole_mass_mₑ": 14, "hole_masses_by_direction_mₑ": {"in the ab plane": 18, "along c": 10}, "hole_density_of_states_mass_mₑ": 15, "effective_density_of_valence_states_at_300_K_per_cm3": 1.4e+21, "valence_top_at": "near k = (0.3, 0.41, 0)", "distance_to_the_next_valence_band_eV": 0.0}, "structure": {"origin_choice": 2, "cell": {"a": 11.504, "c": 11.752}, "sites": [["Na", "16f", 0.1199, 0.0317, 0.3447], ["Th", "4a", 0, 0.25, 0.125], ["W", "16f", 0.0913, 0.0677, 0.8675], ["O", "16f", 0.0402, 0.4099, 0.7964], ["O", "16f", 0.0604, 0.3634, 0.2875], ["O", "16f", 0.0867, 0.4281, 0.0585], ["O", "16f", 0.1815, 0.4556, 0.4816]], "relaxed_in": "r²SCAN", "starting_structure": "a measured one from the Crystallography Open Database"}, "ground_state": {"method": "r²SCAN", "program": "dft", "energy_above_hull_meV_per_atom": 0, "magnetic_order": "none"}, "notes_on_the_results": {"notes": ["With spin–orbit coupling the valence top is at Γ, so the holes' masses may differ from these."], "on_the_method": {"known_error": "We have no test on bands as narrow as its electrons' and holes', whose masses depend strongly on the functional, and whose real carriers often hop as small polarons."}}, "run_times": {"this_property": ["r²SCAN single point with band energies, 6 runs (50 atoms, 16 k-points): from 10 s (bands at 14 k-points) to 2.4 min (bands at 320 k-points) on 16 vCPUs, summing to 6.7 min.", "BoltzTraP2, band interpolation and Boltzmann transport (50 atoms, 33 bands, 173 irreducible k-points): 7 s on 4 vCPUs (AMD EPYC).", "Together these used 1.8 vCPU-hours."]}}